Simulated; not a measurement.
{"formula": "Ni2PtAl3", "space_group": "P4/mmm", "property": "orbital make-up of the electronic states", "method": {"name": "r²SCAN, with Löwdin's projections of the states", "program": "our DFT code", "known_error": "In our tests on 61 crystals, our DFT code and VASP agreed within 0.05 eV on a centre and 1 point on a share nine times in ten, but another choice of orbitals often changes a share by 10 to 60% of itself, and typically moves a centre by 0.1 eV, or by 0.3 for an early metal's d and 0.7 for a metal's p."}, "notes": ["Our DFT code projects the states on free atoms' orbitals, made orthogonal by Löwdin's method, and our own script averages over energy, so counts and shares are approximate.", "A shell's centre is the mean energy of the middle 80% of its filled states, over all its element's atoms, and its marks are the means around their 10% and 90% points. Its count includes its share of the bonds, so a formally empty shell has one too.", "Energies are from the Fermi level, and states are counted down to −12 eV, or −17 for Al 3p. A shell may have gaps between its marks, so its centre is a mean and needn't be a level. Weight in a distant band can pull a mark far out, and the centre too.", "Densities of states are of both spins, and are converged to about 5%, except beside narrow peaks and in dips. Those at the Fermi level are averaged over about 0.1 eV, so beside a steep edge they take in its tail.", "The rest of the states lies in shells that aren't named, such as most elements' outer s, or in no orbital, as between the atoms. Most metals' empty p shells aren't projected on, so their neighbours' counts and shares take in part of that weight.", "These states are calculated without spin–orbit coupling, which would split Pt 5d."], "caution": "The crystal's structure or ground state is in some doubt; see the notes after the results.", "values": {"filled_shells": {"Ni 3d": {"electrons_per_atom": 9.0, "centre_eV": -2.37, "lower_mark_eV": -4.0, "upper_mark_eV": -1.1}, "Pt 5d": {"electrons_per_atom": 9.1, "centre_eV": -4.59, "lower_mark_eV": -7.0, "upper_mark_eV": -2.2}, "Al 3p": {"electrons_per_atom": 2.3, "centre_eV": -4.84, "lower_mark_eV": -8.8, "upper_mark_eV": -1.3}}, "states_at_the_fermi_level_per_eV_per_atom": 0.36, "mean_states_per_eV_per_atom_in_ranges_from_the_fermi_level": {"−1.5 to 0 eV": 0.45, "−0.3 to 0 eV": 0.42, "0 to 0.3 eV": 0.33, "0 to 1.5 eV": 0.25}, "shares_at_the_fermi_level_percent": {"Ni 3d": 38, "Al 3p": 31, "Pt 5d": 16, "the rest": 15}, "states_at_the_fermi_level_per_eV_per_atom_of_its_element": {"Ni 3d": 0.4, "Pt 5d": 0.35, "Al 3p": 0.22}}, "structure": {"cell": {"a": 2.929, "c": 8.834}, "sites": [["Ni", "2g", 0, 0, 0.3405], ["Pt", "1a", 0, 0, 0], ["Al", "1d", 0.5, 0.5, 0.5], ["Al", "2h", 0.5, 0.5, 0.1851]], "relaxed_in": "r²SCAN", "starting_structure": "a calculated one from the Materials Project"}, "ground_state": {"method": "r²SCAN", "program": "our DFT code", "energy_above_hull_meV_per_atom": 48, "magnetic_order": "none"}, "notes_on_the_results": {"notes": ["Within 1.5 eV of the Fermi level the density of states, per eV and atom and averaged over about 0.1 eV, is highest (0.81) at −0.75 eV. It stays above half of that from −0.88 to −0.12 eV. Within 1.5 eV of the Fermi level it is lowest (0.19) at +1.35 eV.", "The remaining notes are on the crystal's structure and ground state.", "Another structure of this formula, one from Alexandria in space group P-3m1, lies 15 meV per atom below the crystal."]}, "run_times": {"this_property": ["Our DFT code, r²SCAN single point with density of states (6 atoms, 576 k-points, 3,872-point k-mesh for the density of states): 58 s on 4 vCPUs (Intel Xeon)."]}}